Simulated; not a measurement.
{"material": "amorphous B₈₀Si₂₀ at 2.431 g/cm³", "family": "covalent amorphous films", "design": {"base": "B", "second": "Si", "second_percent": 20, "third": null, "third_percent": 0, "fourth": null, "fourth_percent": 0, "packing": 101}, "nominal_atomic_percent": {"B": 80.0, "Si": 20.0}, "method": "One cell of this glass, which learned potentials quenched from the melt and DFT then relaxed. One cell's values scatter about the glass's. Springs hindered gas molecules from forming while it was hot, and where there is Si they also hinder any O from bonding to C or H. The density is an input. So fast a quench leaves far more dangling bonds than a real film has, and the composition may really crystallise or unmix. VASP then calculated the cells in r²SCAN+rVV10 at one k-point, without spin. A cell counts as relaxed if no force is over 0.15 eV/Å. A learned potential proposes how the ions follow a strain or a field, and directions in which it slides are pinned. That can leave one cell's modulus a fifth too high. The moduli are Voigt's averages, an upper bound. Neighbours are counted within 0.4 Å of the sum of their covalent radii but not across four-membered rings, and their means are over the atoms other than hydrogen. The mean bond length averages each kind of bond's median, and leaves out bonds to hydrogen. The formation energy is from the elements' crystals and molecules, whose runs had their own cutoff and k-meshes, with no correction. The electrons' responses are plain r²SCAN's. The spectrum is of independent electrons on a finer mesh, with the empty bands raised by HSE06's shift. The index is at 633 nm, from ε∞ in a finite field, with that spectrum's dispersion. A defect's absorption can pull a cell's index below √ε∞.", "check_against_measurements": {"summary": "Against measurements on deposited films, at their measured densities, this method's mean error, and its root-mean-square error in a change, were: Young's modulus 15% high and 31% (9 cases, and 4 with no value); index 31% high and 76% (10 cases, and 7 with no value); dielectric constant κ 4% low and 23% (13 cases, and 1 with no value). Over amorphous materials of all sorts, they were 1% high and 2% for 50 bond lengths, and 1% high and 13% for 53 coordination numbers. The index did no better than predicting no change. No formation energy or thermal conductivity was compared.", "properties": {"Young's modulus": {"bar": "missed, with an error in a change of 31%, against a bar of 22% and 143% for predicting no change", "least_change_taken_as_resolved": "37%"}, "dielectric constant κ": {"bar": "missed, with an error in a change of 23%, against a bar of 15% and 40% for predicting no change", "least_change_taken_as_resolved": "27%"}, "mean bond length": {"bar": "missed, with an error in a change of 2.7% among films, against a bar of 2% and 22% for predicting no change", "least_change_taken_as_resolved": "4%"}, "mean coordination number": {"bar": "missed, with an error in a change of 13% (15% among films), against a bar of 10% and 69% for predicting no change", "least_change_taken_as_resolved": "17%"}}, "failed": {"refractive index": "an error in a change of 76%, against a bar of 3.5% and 18% for predicting no change"}}, "atoms_in_the_cell": {"B": 80, "Si": 20}, "density_g_per_cm3": 2.431, "youngs_modulus_gpa": 257.203, "mean_coordination": 5.48, "mean_bond_length_angstrom": 1.875, "formation_energy_ev_per_atom": 0.26, "pressure_gpa": -0.798, "bulk_modulus_gpa": 132.908, "shear_modulus_gpa": 109.219, "hse06_gap_between_levels_at_gamma_ev": 0.713, "failures": ["It gave no response to a field. Its ε∞ was very uneven or far too large, as a level in the gap can make it, and is left out."], "structure_from_the_learned_potential": {"cubic_cell_side_angstrom": 9.914, "positions_angstrom": {"B": [[4.938, 4.165, 9.281], [1.355, 8.693, 2.985], [3.647, 0.746, 3.035], [9.15, 8.733, 8.356], [2.879, 7.649, 3.49], [4.858, 9.619, 2.455], [3.139, 6.771, 7.45], [9.338, 2.884, 0.089], [0.912, 0.28, 2.091], [2.568, 5.067, 7.634], [4.448, 2.102, 6.277], [9.599, 4.11, 3.027], [0.996, 4.747, 7.14], [4.338, 8.549, 1.14], [9.669, 1.163, 0.73], [8.681, 2.593, 1.818], [6.825, 6.948, 1.467], [9.235, 4.245, 1.17], [2.288, 2.897, 3.188], [1.67, 0.863, 0.671], [2.054, 7.84, 8.541], [4.192, 0.467, 6.871], [3.216, 1.706, 7.585], [5.655, 9.685, 0.894], [0.89, 1.408, 3.508], [7.277, 8.997, 1.067], [5.396, 0.892, 9.577], [7.185, 4.741, 7.46], [6.058, 2.7, 9.703], [0.834, 6.762, 9.316], [9.04, 7.976, 5.235], [6.627, 4.477, 9.111], [7.948, 7.734, 7.808], [6.269, 7.824, 4.278], [0.996, 3.886, 0.277], [8.47, 6.078, 7.344], [5.534, 3.213, 3.325], [5.775, 5.271, 6.233], [5.944, 6.994, 5.81], [8.932, 6.838, 8.931], [3.957, 0.507, 8.622], [8.81, 8.983, 6.649], [5.52, 5.165, 7.963], [0.01, 5.718, 8.134], [5.195, 1.426, 3.026], [7.408, 6.849, 3.131], [2.304, 4.198, 1.652], [6.707, 1.331, 8.501], [5.875, 1.195, 6.754], [1.75, 7.77, 6.758], [4.952, 6.895, 1.41], [6.81, 9.501, 3.961], [4.873, 6.638, 7.138], [0.709, 5.039, 1.836], [9.259, 0.973, 2.476], [0.591, 9.308, 7.494], [1.243, 9.89, 4.434], [5.524, 0.052, 7.993], [8.884, 6.372, 5.611], [8.06, 9.656, 2.681], [6.467, 0.352, 2.353], [1.525, 4.462, 3.24], [8.353, 7.896, 2.047], [2.546, 6.181, 9.062], [2.293, 2.556, 0.805], [0.32, 6.164, 6.474], [0.547, 8.901, 5.786], [8.132, 8.32, 3.753], [0.906, 2.087, 9.622], [0.185, 8.506, 4.154], [9.301, 2.374, 3.47], [5.707, 6.701, 2.985], [1.3, 4.958, 8.905], [0.805, 3.111, 4.141], [4.403, 7.874, 2.786], [7.375, 5.832, 6.062], [5.859, 8.008, 0.355], [2.278, 1.396, 2.219], [2.815, 9.333, 3.779], [2.006, 5.998, 6.239]], "Si": [[7.912, 2.955, 8.445], [7.376, 0.374, 5.737], [3.884, 2.387, 9.532], [3.917, 2.411, 4.336], [2.583, 5.816, 4.309], [8.408, 2.351, 5.269], [6.632, 2.515, 1.77], [8.297, 5.309, 3.988], [7.84, 5.598, 0.364], [8.314, 0.1, 9.587], [2.968, 9.082, 5.716], [3.763, 5.413, 0.618], [6.033, 8.006, 8.218], [3.977, 3.708, 7.449], [1.228, 1.415, 7.702], [0.336, 7.092, 1.486], [2.848, 9.242, 9.776], [6.697, 3.84, 4.898], [4.79, 5.044, 3.747], [0.489, 3.063, 6.195]]}}, "structure_relaxed_by_dft": {"cubic_cell_side_angstrom": 9.914, "positions_angstrom": {"B": [[4.948, 4.128, 9.292], [1.362, 8.617, 2.906], [3.711, 0.728, 3.036], [9.004, 9.122, 8.041], [2.993, 7.712, 3.699], [4.988, 9.599, 2.547], [3.211, 6.62, 7.508], [9.337, 2.864, 0.12], [0.916, 0.329, 2.082], [2.567, 4.973, 7.685], [4.393, 2.049, 6.259], [9.65, 4.187, 3.084], [0.958, 4.77, 7.176], [4.352, 8.5, 1.269], [9.663, 1.145, 0.69], [8.648, 2.524, 1.755], [6.821, 6.844, 1.491], [9.222, 4.199, 1.254], [2.312, 2.941, 3.224], [1.713, 0.856, 0.658], [2.218, 7.719, 8.608], [4.129, 0.417, 6.865], [3.19, 1.668, 7.566], [5.638, 9.62, 0.881], [0.944, 1.507, 3.43], [7.288, 8.98, 1.017], [5.377, 0.841, 9.569], [7.198, 4.654, 7.43], [6.064, 2.67, 9.687], [0.87, 6.7, 9.415], [8.998, 8.13, 5.126], [6.629, 4.42, 9.126], [7.984, 7.845, 8.152], [6.201, 7.754, 4.212], [1.016, 3.846, 0.337], [8.559, 6.151, 7.394], [5.553, 3.198, 3.329], [5.882, 5.251, 6.218], [5.942, 6.972, 5.797], [8.909, 6.649, 9.032], [3.929, 0.455, 8.633], [8.755, 9.166, 6.433], [5.555, 5.073, 7.923], [0.038, 5.672, 8.266], [5.231, 1.491, 3.014], [7.417, 6.834, 3.137], [2.345, 4.13, 1.692], [6.667, 1.283, 8.469], [5.824, 1.118, 6.747], [1.817, 7.625, 6.941], [4.959, 6.841, 1.46], [6.659, 9.554, 3.785], [4.916, 6.557, 7.126], [0.712, 5.034, 1.826], [9.262, 0.977, 2.438], [0.256, 9.853, 7.162], [1.227, 0.041, 4.273], [5.471, 9.895, 7.974], [8.935, 6.608, 5.753], [8.041, 9.639, 2.606], [6.5, 0.409, 2.204], [1.6, 4.509, 3.233], [8.299, 7.898, 2.03], [2.614, 6.086, 9.126], [2.316, 2.516, 0.757], [0.402, 6.329, 6.638], [0.38, 9.249, 5.564], [7.984, 8.354, 3.729], [0.897, 2.093, 9.619], [0.179, 8.541, 4.057], [9.294, 2.433, 3.414], [5.721, 6.568, 3.013], [1.339, 4.854, 8.934], [0.813, 3.155, 4.108], [4.517, 7.813, 2.924], [7.506, 5.808, 6.103], [5.832, 7.95, 0.409], [2.359, 1.416, 2.16], [2.811, 9.38, 3.743], [2.043, 5.953, 6.304]], "Si": [[7.917, 2.915, 8.444], [7.195, 0.437, 5.547], [3.887, 2.356, 9.5], [3.896, 2.355, 4.31], [2.618, 5.829, 4.381], [8.378, 2.325, 5.183], [6.619, 2.496, 1.726], [8.385, 5.407, 4.103], [7.816, 5.48, 0.44], [8.255, 0.115, 9.562], [2.774, 9.025, 5.73], [3.809, 5.32, 0.67], [6.01, 7.965, 8.265], [3.973, 3.642, 7.453], [1.213, 1.606, 7.672], [0.337, 7.185, 1.558], [2.857, 9.192, 9.837], [6.748, 3.852, 4.846], [4.819, 5.004, 3.876], [0.403, 3.154, 6.135]]}}, "run_times": ["melt and quenches on learned NEPs in LAMMPS, and an anneal on PET-MAD-S 1.6, 6 runs (100 atoms): 4,742 to 6,138 s each on 4 vCPUs (AMD EPYC).", "r²SCAN+rVV10 relaxation in VASP, 6 runs (100 atoms): 337 to 1,178 s each on 16 vCPUs (AMD EPYC, Intel Xeon).", "r²SCAN response to a field in VASP, 4 runs (100 atoms): 738 to 1,276 s each on 16 vCPUs (AMD EPYC, Intel Xeon).", "r²SCAN+rVV10 force constants in VASP, 3 runs (100 atoms): 513 to 812 s each on 16 vCPUs (AMD EPYC).", "r²SCAN+rVV10 elastic constants in VASP, 5 runs (100 atoms): 393 to 1,053 s each on 16 vCPUs (AMD EPYC, Intel Xeon).", "HSE06 levels in VASP, 4 runs (100 atoms): 52 to 67 s each on 16 vCPUs (AMD EPYC).", "r²SCAN optical spectrum in VASP, 4 runs (100 atoms): 163 to 267 s each on 16 vCPUs (AMD EPYC, Intel Xeon).", "r²SCAN+rVV10 force constants in VASP, with no result: 234 s on 16 vCPUs (Intel Xeon).", "r²SCAN+rVV10 elastic constants in VASP, with no result: 323 s on 16 vCPUs (Intel Xeon)."]}